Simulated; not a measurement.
{"formula": "CaRhBi2", "space_group": "Cmcm", "property": "relaxed structure and formation energy", "method": {"name": "r²SCAN+rVV10", "program": "dft"}, "notes": ["A learned potential took the relaxation's first steps, and DFT finished it. No distortion of lower symmetry was looked for, except any that an order of spins or orbitals brings, so the crystal may be unstable against one.", "The values with spin–orbit coupling rest on a further run, with no atom moved. All the others leave it out. In our tests on four compounds of Pb, formation energies lay 0.12 eV per atom below measured enthalpies on average without the coupling, and 0.03 below with it.", "The hull is built from a list of measured and predicted phases of these elements, in the same method. Most of those were relaxed by a learned potential and then loosely by DFT, which in a few left the potential's cell as it was.", "In our tests the cohesive energies of 22 transition metals missed by 0.4 eV per atom on average, and a compound carries its elements' errors in proportion.", "Without spin–orbit coupling, which lowers free atoms of Tl, Pb, Bi and Po, the cohesive energy is too high.", "The states at the Fermi level are averaged over about 0.1 eV.", "The formation energy is relative to fcc Ca, fcc Rh and rhombohedral Bi."], "structure": {"cell": {"a": 4.296, "b": 11.51, "c": 7.98}, "sites": [["Ca", "4c", 0, 0.0717, 0.25], ["Rh", "4c", 0, 0.7992, 0.25], ["Bi", "8f", 0, 0.3577, 0.0406]], "relaxed_in": "r²SCAN+rVV10", "before_relaxation": {"source": "a calculated one from the Alexandria database", "space_group": "Cmcm", "cell": {"a": 4.359, "b": 11.432, "c": 8.242}, "sites": [["Ca", "4c", 0, 0.0699, 0.25], ["Rh", "4c", 0, 0.7872, 0.25], ["Bi", "8f", 0, 0.3569, 0.046]]}}, "values": {"formation_energy_eV_per_atom": -0.533, "energy_above_hull_meV_per_atom": 55, "cohesive_energy_eV_per_atom": 3.82, "band_gap_eV": 0.0, "states_at_fermi_level_per_eV_per_atom": 0.3, "unenhanced_sommerfeld_coefficient_mJ_per_K2_per_mol_of_atoms": 0.7, "density_g_per_cm3": 9.44, "volume_Å3_per_atom": 24.66, "magnetic_order": "none", "formation_energy_with_spin_orbit_eV_per_atom": -0.492, "band_gap_with_spin_orbit_eV": 0.0, "states_at_fermi_level_with_spin_orbit_per_eV_per_atom": 0.31, "dimensions_of_bonding": 3, "is_polar": false, "nearest_neighbours_Å": {"Rh–Bi": 2.8, "Ca–Rh": 3.14}, "neighbours": {"Ca": "3 Rh (1 at 3.14 and 2 at 3.39 Å) and 10 Bi (4 at 3.26, 4 at 3.67 and 2 at 3.69 Å)", "Rh": "6 Bi (4 at 2.80 and 2 at 2.94 Å) and 3 Ca (1 at 3.14 and 2 at 3.39 Å)", "Bi": "3 Rh (2 at 2.80 and 1 at 2.94 Å), 5 Ca (2 at 3.26, 2 at 3.67 and 1 at 3.69 Å) and 4 Bi at 3.34 Å"}, "lowest_mixture_of_other_formulas": [{"formula": "RhBi2", "space_group": "P2_1/c", "share_of_atoms": 0.34, "formation_energy_eV_per_atom": -0.232, "structure_is_from": "the Materials Project"}, {"formula": "Ca4Rh7Bi6", "space_group": "Im-3m", "share_of_atoms": 0.332, "formation_energy_eV_per_atom": -0.564, "structure_is_from": "Alexandria"}, {"formula": "Ca11Bi10", "space_group": "I4/mmm", "share_of_atoms": 0.328, "formation_energy_eV_per_atom": -0.98, "structure_is_from": "the Materials Project"}], "energy_above_that_mixture_meV_per_atom": 55}, "notes_on_the_results": {"notes": ["Another structure of this formula, one from Alexandria in space group P4/nmm, lies 22 meV per atom below the crystal. That structure has a formation energy of −0.554 eV per atom and 25.3 Å³ per atom, and is listed with 8 atoms in its primitive cell. On its own mesh of k-points, that structure's gap is zero in r²SCAN+rVV10 (a full calculation may find another magnetic order, and a gap that differs by about 1 eV).", "No lower state came from starting with parallel or opposed spins.", "Its electrons could fill whole bands, but these overlap the next by at least 1.17 eV."], "on_the_method": {"known_error": "On compounds with a large volume per atom in our tests, it missed measured formation enthalpies by 0.06 eV per atom and volumes by 1.7% on average. Its competing phases and elements may have used any of our builds. Put on one zero, their energies agreed within 0.13 meV per atom in nine of ten, but about one magnetic run in fifty ended in another state."}}, "run_times": {"relaxation_and_ground_state": ["The learned potential PET-MAD, first guess at the structure, which DFT may not use (8 atoms): 13 s on 4 vCPUs (AMD EPYC).", "r²SCAN+rVV10 single point, 6 runs (8 atoms): from 11 s (48 k-points, spin-polarised) to 27 s (162 k-points, spin-polarised, light settings) on 4 vCPUs, summing to 98 s.", "r²SCAN+rVV10 single point, 5 runs: from 7 s (8 atoms, 540 k-points) to 13 s (16 atoms, 96 k-points, spin-polarised, light settings) on 16 vCPUs (AMD EPYC), summing to 52 s.", "r²SCAN+rVV10 relaxation (8 atoms, 240 k-points, 6 steps): 12 s on 16 vCPUs (AMD EPYC).", "r²SCAN+rVV10 single point with band energies (8 atoms, 240 k-points, bands at 217 k-points): 11 s on 16 vCPUs (AMD EPYC).", "r²SCAN+rVV10 single point with density of states (8 atoms, 96 k-points, 768-point k-mesh for the density of states): 8 s on 16 vCPUs (AMD EPYC).", "r²SCAN+rVV10+SOC single point with density of states (8 atoms, 96 k-points, 768-point k-mesh for the density of states): 20 s on 16 vCPUs (AMD EPYC).", "Together these used 35 vCPU-minutes."]}}